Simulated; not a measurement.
{"formula": "Zr3Ru2Rh", "space_group": "P4/mmm", "property": "relaxed structure and formation energy", "method": {"name": "r²SCAN", "program": "dft", "known_error": "On alloys and other crystals with few anions or none in our tests, it missed measured formation enthalpies by 0.05 eV per atom and volumes by 1.5% on average. Its competing phases and elements may have used any of our builds. Put on one zero, their energies agreed within 0.13 meV per atom in nine of ten, but about one magnetic run in fifty ended in another state."}, "notes": ["A learned potential took the relaxation's first steps, and DFT finished it. No distortion of lower symmetry was looked for, except any that an order of spins or orbitals brings, so the crystal may be unstable against one.", "The hull is built from a list of measured and predicted phases of these elements, in the same method. Most of those were relaxed by a learned potential and then loosely by DFT, which in a few left the potential's cell as it was.", "In our tests the cohesive energies of 22 transition metals missed by 0.4 eV per atom on average, and a compound carries its elements' errors in proportion.", "The states at the Fermi level are averaged over about 0.1 eV.", "A label such as Zr1 counts that element's sites, in the structure's order.", "The formation energy is relative to ω-Zr (lower in r²SCAN than its usual form), hcp Ru and fcc Rh.", "Our list of phases has no other structure of this formula, so none was compared."], "structure": {"cell": {"a": 3.275, "c": 9.741}, "sites": [["Zr", "1a", 0, 0, 0], ["Zr", "2g", 0, 0, 0.3322], ["Ru", "2h", 0.5, 0.5, 0.168], ["Rh", "1d", 0.5, 0.5, 0.5]], "relaxed_in": "r²SCAN", "before_relaxation": {"source": "a calculated one from the Alexandria database", "space_group": "P4/mmm", "cell": {"a": 3.286, "c": 9.842}, "sites": [["Zr", "1a", 0, 0, 0], ["Zr", "2g", 0, 0, 0.3321], ["Ru", "2h", 0.5, 0.5, 0.1671], ["Rh", "1d", 0.5, 0.5, 0.5]]}}, "values": {"formation_energy_eV_per_atom": -0.744, "energy_above_hull_meV_per_atom": 26, "cohesive_energy_eV_per_atom": 6.6, "band_gap_eV": 0.0, "states_at_fermi_level_per_eV_per_atom": 0.5, "unenhanced_sommerfeld_coefficient_mJ_per_K2_per_mol_of_atoms": 1.17, "density_g_per_cm3": 9.2, "volume_Å3_per_atom": 17.41, "magnetic_order": "none", "dimensions_of_bonding": 3, "is_polar": false, "nearest_neighbours_Å": {"Zr–Ru": 2.81, "Zr–Rh": 2.83}, "neighbours": {"Zr1": "8 Ru at 2.84 Å and 6 Zr (2 at 3.24 and 4 at 3.28 Å)", "Zr2": "4 Ru at 2.81 Å, 4 Rh at 2.83 Å and 6 Zr (1 at 3.24, 1 at 3.27 and 4 at 3.28 Å)", "Ru": "8 Zr (4 at 2.81 and 4 at 2.84 Å), 1 Rh at 3.23 Å and 5 Ru (1 at 3.27 and 4 at 3.28 Å)", "Rh": "8 Zr at 2.83 Å, 2 Ru at 3.23 Å and 4 Rh at 3.28 Å"}, "lowest_mixture_of_other_formulas": [{"formula": "ZrRu", "space_group": "Pm-3m", "share_of_atoms": 0.667, "formation_energy_eV_per_atom": -0.72, "structure_is_from": "the Materials Project"}, {"formula": "ZrRh", "space_group": "Pnma", "share_of_atoms": 0.333, "formation_energy_eV_per_atom": -0.871, "structure_is_from": "the Materials Project"}], "energy_above_that_mixture_meV_per_atom": 26}, "notes_on_the_results": {"notes": ["No lower state came from starting with parallel or opposed spins."]}, "run_times": {"relaxation_and_ground_state": ["The learned potential PET-MAD, first guess at the structure, which DFT may not use (6 atoms): 12 s on 4 vCPUs (Intel Xeon).", "r²SCAN single point, 11 runs: from 6 s (6 atoms, 324 k-points, light settings) to 22 s (12 atoms, 200 k-points, spin-polarised, light settings) on 4 vCPUs, summing to 2.3 min.", "r²SCAN single point (12 atoms, 200 k-points, spin-polarised, light settings): 13 s on 16 vCPUs (AMD EPYC).", "r²SCAN relaxation (6 atoms, 384 k-points, 5 steps): 13 s on 4 vCPUs (AMD EPYC).", "r²SCAN single point with band energies (6 atoms, 432 k-points, bands at 205 k-points): 22 s on 4 vCPUs (AMD EPYC).", "Together these used 16 vCPU-minutes."]}}